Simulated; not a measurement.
{"formula": "NaLiZnS2", "space_group": "P3m1", "property": "refractive index and optical absorption", "method": {"name": "r²SCAN by independent particles, moved to HSE06's gap, without excitons, local fields, phonons or spin–orbit coupling", "program": "dft", "known_error": "In our tests on 54 crystals with direct gaps over 1.2 eV, it missed the refractive index measured below the gap by 3% on average, while Abbe numbers were about a quarter too high, and absorption near the edge was often only half the measured."}, "notes": ["The onsets share the error of HSE06's gap. In our tests on 150 semiconductors to which it gave 1 to 4 eV, HSE06 missed the measured gap by 0.3 eV on average, and was up to about 1 eV too narrow in ionic ones.", "The remaining notes are on the crystal's structure and ground state.", "The gap in r²SCAN is typically 20 to 30% too narrow, by our tests."], "structure": {"cell": {"a": 3.944, "c": 6.753}, "sites": [["Na", "1a", 0, 0, 0], ["Li", "1b", "1/3", "2/3", 0.3314], ["Zn", "1c", "2/3", "1/3", 0.5883], ["S", "1b", "1/3", "2/3", 0.7103], ["S", "1c", "2/3", "1/3", 0.2469]], "relaxed_in": "r²SCAN", "starting_structure": "a calculated one from the Materials Project"}, "values": {"refractive_index_at_long_wavelengths": 2.1, "electronic_permittivity": 4.4, "refractive_index_at_589_nm": 2.18, "birefringence_at_long_wavelengths": 0.005, "birefringence_at_589_nm": 0.001, "abbe_number": 18, "onset_of_direct_absorption_at_1_per_μm_eV": 3.14, "onset_above_band_gap_eV": 0.08, "onset_of_direct_absorption_at_10_per_μm_eV": 4.43, "direct_absorption_at_589_nm_per_μm": 0, "efficiency_of_an_ideal_solar_cell_0.5_μm_thick_by_direct_absorption_percent": 3.0}, "ground_state": {"method": "r²SCAN", "program": "dft", "energy_above_hull_meV_per_atom": 0, "magnetic_order": "none"}, "notes_on_the_results": {"notes": ["Every transition is moved up by 0.59 eV, which makes the least direct gap 3.07 eV, as in HSE06. That is also its band gap.", "The transition across r²SCAN's least direct gap, at Γ, is allowed: its Kane energy 2|p|²/m is 2.70 eV, as a mean over polarisations (4.1 across c and 0.00 along c). That is summed over the 2 transitions within about 0.03 eV of the lowest.", "Some polarisation reaches 1 per μm at 3.11 eV, and at 3.36 eV all of them do, a spread of 0.25 eV. By axis, it is first reached at 3.11 eV across c and 3.36 eV along c.", "Up to 10 eV, the mean ε₂, smoothed by 0.1 eV, has peaks of 9.1 at 6.4 eV and 8.8 at 8.1 eV.", "Sunlight (AM1.5G) offers 1.5 mA/cm² above the band gap of 3.07 eV, of which a film 500 nm thick on a mirror, with no reflection at its front, absorbs 1.2. With only the radiative loss of a perfect absorber with that gap, a film's efficiency would be 3.0%."]}, "run_times": {"this_property": ["HSE06 single point (5 atoms, 144 k-points): 9 s on 16 vCPUs (AMD EPYC).", "r²SCAN single point with independent-particle optics (5 atoms, 196 k-points, 37 bands, k·p interpolation between the k-points): 17 s on 4 vCPUs (AMD EPYC).", "r²SCAN single point with independent-particle optics (5 atoms, 196 k-points, 1 k-point for the optics, 9 empty bands): 6 s on 4 vCPUs (AMD EPYC).", "Together these used 3.9 vCPU-minutes."]}}